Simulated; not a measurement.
{"formula": "RhSe2", "space_group": "Pa-3", "property": "relaxed structure and ground state", "method": {"name": "AM05", "program": "VASP 6.6.1", "in_general": "The crystal is relaxed with density functional theory in VASP, a plane-wave PAW code, using AM05, a GGA functional, with spin. DFT starts from a learned potential's guess (PET-MAD or PET-OMat) where that lies near the starting structure, and from the starting structure too where the guess goes far. A few collinear magnetic orders are tried wherever a moment survives, and the relaxation keeps the starting symmetry unless such an order lowers it. All this is at 0 K, for perfectly ordered crystals, without zero-point energy, spin–orbit coupling, a Hubbard U or long-range dispersion forces. VASP gives the energies, forces and stresses, and our own optimiser moves the atoms and the cell, with the stress corrected for the finite cutoff."}, "structure": {"cell": {"a": 5.984}, "sites": [["Rh", "4a", 0, 0, 0], ["Se", "8c", 0.3762, 0.3762, 0.3762]], "relaxed_in": "AM05", "starting_structure": "a calculated one from the Materials Project", "before_relaxation": {"space_group": "Pa-3", "cell": {"a": 6.05}, "sites": [["Rh", "4a", 0, 0, 0], ["Se", "8c", 0.3773, 0.3773, 0.3773]]}}, "values": {"volume_Å3_per_atom": 17.86, "density_g_per_cm3": 8.08, "formation_energy_eV_per_atom": -0.434, "band_gap_eV": 0.0, "magnetic_order": "none"}, "notes_on_the_results": {"notes": ["Relaxed RhSe₂: space group Pa-3, 12 atoms in the primitive cell, 17.86 Å³ per atom, 8.08 g/cm³", "Neighbours: Rh has 6 Se at 2.48 Å [RhSe₆ octahedron, angles 85 to 95°]. Se has 3 Rh at 2.48 Å and 1 Se at 2.57 Å.", "Formation energy: −0.434 eV per atom, from fcc Rh (space group Fm-3m) and trigonal Se (space group P3_121).", "Magnetism: no moments. No lower state came from starting with parallel spins.", "Band gap (AM05): none, so it is a metal. The density of states at the Fermi level, averaged over about 0.1 eV, is 0.76 per eV per atom."]}, "run_times": {"this_calculation": ["VASP, AM05 single point, 4 runs (12 atoms): from 20 s (108 k-points, light settings) to 55 s (108 k-points, spin-polarised, light settings) on 16 vCPUs, summing to 2.1 min.", "The learned potential PET-OMat, finite-difference Hessian to precondition DFT's relaxation (12 atoms): 8 s on 4 vCPUs (AMD EPYC).", "VASP, AM05 relaxation (12 atoms, 5×5×5 k-mesh, 4 steps): 95 s on 16 vCPUs (AMD EPYC).", "VASP, AM05 single point with band energies (12 atoms, 250 k-points, bands at 48 k-points): 75 s on 16 vCPUs (AMD EPYC).", "Together these used 80 vCPU-minutes."]}}